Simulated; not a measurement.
{"formula": "CsRb3Br4", "space_group": "Pm-3m", "property": "effective masses", "method": {"name": "r²SCAN+rVV10 without spin–orbit coupling or phonons, as the bare bands' conductivity masses, averaged over each edge's carriers at 300 K", "program": "The DFT code and BoltzTraP2 26.3.1", "known_error": "In our tests against HSE06 with spin–orbit coupling, r²SCAN's mean masses were 8% off for the electrons of 12 semiconductors and 13% off for the holes of nine, which were mostly too light."}, "notes": ["The distance to the next band is the least at one k-point, among the states within 0.1 eV of the edge.", "Spin–orbit coupling splits a degenerate valence top, and in our tests on nine cubic crystals made the holes' density-of-states mass 1.8 times lighter.", "The remaining notes are on the crystal's structure and ground state.", "The gap of a halide in r²SCAN+rVV10 is typically 25 to 35% too narrow, by our tests."], "caution": "The crystal's structure or ground state is in some doubt; see the notes after the results.", "structure": {"cell": {"a": 6.96}, "sites": [["Cs", "1a", 0, 0, 0], ["Rb", "3c", 0, 0.5, 0.5], ["Br", "1b", 0.5, 0.5, 0.5], ["Br", "3d", 0.5, 0, 0]], "relaxed_in": "r²SCAN+rVV10", "starting_structure": "a calculated one from the Open Quantum Materials Database"}, "values": {"electron_mass_mₑ": 0.39, "electron_density_of_states_mass_mₑ": 0.38, "effective_density_of_conduction_states_at_300_K_per_cm3": 6e+18, "conduction_bottom_at": "Γ", "distance_to_the_next_conduction_band_eV": 0.9, "hole_mass_mₑ": 2.0, "hole_density_of_states_mass_mₑ": 11, "effective_density_of_valence_states_at_300_K_per_cm3": 9.4e+20, "valence_top_at": "Γ", "distance_to_the_next_valence_band_eV": 0.0}, "ground_state": {"method": "r²SCAN+rVV10", "program": "dft", "energy_above_hull_meV_per_atom": 24, "magnetic_order": "none"}, "notes_on_the_results": {"notes": ["Three bands meet at the valence top, to within 5 meV.", "The remaining notes are on the crystal's structure and ground state.", "The crystal's relaxation began in space group Pm with 8 atoms in the primitive cell, and ended within 0.03 Å of the higher symmetry of space group Pm-3m.", "Another structure of this formula, one from Alexandria in space group Cmmm, lies 5 meV per atom below the crystal."]}, "run_times": {"this_property": ["r²SCAN+rVV10 single point with band energies, 6 runs (8 atoms, 36 k-points): from 8 s (bands at 320 k-points) to 23 s (bands at 243 k-points) on 16 vCPUs, summing to 98 s.", "BoltzTraP2, band interpolation and Boltzmann transport (8 atoms, 10 bands, 797 irreducible k-points): 33 s on 4 vCPUs (AMD EPYC).", "Together these used 28 vCPU-minutes."]}}